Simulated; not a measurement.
{"title": "Solution and diffusion of He in amorphous TiN", "host": "amorphous TiN", "guest": "He", "method": "Plane-wave PAW DFT in VASP 6.6.1, as means over periodic cells of 100 to 120 atoms that learned potentials quenched. The learned potential PET-MAD-S 1.6 mapped the guest's sites and hops. r²SCAN chose among them, and relaxed the lowest site and the highest saddle. PBEsol and RPBE are single points on those structures, scaled to their own volumes of the host, and may themselves prefer others. The searches, relaxations and vibrations used 400 eV, the k-point (¼, ¼, ¼), Gaussian smearing of 0.15 eV and, for most elements, cheaper PAW files. The final single points used 500 eV, a shifted 2×2×2 mesh and smearing of 0.1 eV, extrapolated to none, with the files He_GW, N_GW_new, Ti_sv. Atoms were moved without spin. r²SCAN's final run was repeated from starting moments for the glass alone, and for another structure if that or a rough test of its own gained over 0.01 eV. The lower counts, and the other methods have no spin. r²SCAN favours moments, so a few μB in a cell needn't mean that the real glass is magnetic. The potential's own forces on the glass alone were subtracted from it, and we added weak springs against the glass's rearrangements, which it puts too low. Sites and tops were ranked by DFT's single points, less the potential's estimate of their further relaxation, and it also chose the steps of DFT's relaxations. The highest saddle was converged on DFT's forces, has a negative curvature along its mode, and was relaxed to both sides. The energies of the other sites and tops are r²SCAN's single points at structures that the potential relaxed, and so are too high, and can lie over the converged saddle. The chain's neighbours and jumps are all the potential's, and its sample of places is spread evenly over the potential's ranking.", "lab_check": "This sort of case hasn't been checked against measurements. For H in metallic glasses, the same calculation mostly gave barriers that were too high, by 30 to 80%, and too low a D.", "known_errors": "Six cells with H, O or F were repeated in r²SCAN in four ways: on a 3×3×3 mesh, at 600 eV with more exact PAW files, relaxed on the final settings, and in a second program (our DFT code). The activation energy of diffusion moved by at most 0.08 eV or 6%, and the solution energy by at most 0.03 eV or 14% for H, and 0.11 eV or 3% for O and F. The search can err by more. A harder map, from another seed, changed neither energy in three cells with H. In six with O or F it left the solution energy alone, and changed the activation energy by −7 to +3%, or once by −13% through a fall of the glass's own. In three with Cl it moved the solution energy by −0.9 to +0.2 eV (up to 70%), and the activation energy by −8 to +39%. Relaxing four more sites in DFT gave a lower total energy in 2 of 12 cells with O or F, by 8 and 24% of the activation energy, perhaps through falls of the glass's own. No other guest had these tests. They came before a further search, with the guest in each host atom's place, which a cell names if it had it. Between the cells of one glass, the activation energy of diffusion has a standard deviation of about 15%. The solution energy's is 0.06 eV for H in alloys and 0.2 eV in nitrides and carbides (of a typical 0.4 eV), 0.2 to 0.3 eV for N, O and F (about 10%), 0.3 to 0.4 eV for B, C and Cl (35 to 50%), and 0.2, 0.45 and 0.7 eV for He, S and Ar (about 20%). Br's is 0.7 eV, as large as its typical value. A smaller difference between two hosts may be chance.", "the_host": {"cells": "2 periodic cells with no surface, chosen from four or five for a low energy and no strong Bragg peak, though so small a cell can be partly ordered or demixed. Learned potentials quenched them from the melt (PET-MAD-S 1.6 at about 700 and 2000 K/ps), with springs to keep hot anions from pairing. The learned PET-MAD-S 1.6 annealed each briefly and kept whichever of 340 or more local disturbances, swaps of unlike atoms among them, lowered it, and r²SCAN relaxed it to about zero stress, in our DFT code, which also gave its density and modulus. Such a glass can still settle further, and a deposited film can be more porous, less pure or crystalline.", "atoms_in_a_cell": {"N": 60, "Ti": 60}, "density_g_cm3": 4.77, "rough_bulk_modulus_GPa": 200.0}, "definitions": "The guest is one added, neutral atom in a cell of fixed size. No atom is taken out, so a slow reaction with the film could end lower. Its solution energy is that of the lowest site found, over the glass and one atom's share of He gas, in the same method. The activation energy of permeation is that of the highest saddle on the lowest chain of hops found that repeats without end, in whichever direction is easiest, from the same zero, and can be negative. That of diffusion is the difference of the two. Both are for a dilute guest that has found the lowest site, with no pores, surfaces or other guests, and none of the three includes vibrations. A chain restores the glass once in each period, so any easier way that leaves it changed, as by trading places with its atoms, is missed. Sites at which the potential shows that the glass has had a fall of its own aren't used. Where DFT still finds that the glass's moves at the site or the saddle lower it without the guest, that energy counts from the lower glass. The guest's own damage can hide such a fall, and none is taken out of the total energies of the chain and the other places. Vibrations are the guest's own, harmonic, with the host held, and at the saddle the two highest count. All three can be real there, since the unstable mode also moves the host. A zero-point term is to be added to its energy. D can be off by several orders of magnitude, and by most when cold. It's the chain's mean squared jump times the quantum harmonic rate from the lowest site over the highest saddle, with no tunnelling, no other sites filled and no other saddles. Its mean over the cells is geometric. A partial volume comes from the rise in pressure and the host's rough bulk modulus, and so does the estimated change at a relaxed volume, which isn't included in any value. Neighbours are at most 15% farther than the nearest atom, or 28% once each distance is divided by the sum of the two covalent radii. atoms_near gives the x, y and z from the guest, in Å, of the atoms within 3.4 Å. Charges are Bader's.", "means_over_the_cells": {"solution_energy_eV": {"r²SCAN": 0.89, "PBEsol": 0.85, "RPBE": 1.03}, "activation_energy_of_permeation_eV": {"r²SCAN": 3.05, "PBEsol": 2.89, "RPBE": 3.09}, "activation_energy_of_diffusion_eV": {"r²SCAN": 2.16, "PBEsol": 2.04, "RPBE": 2.05}, "zero-point_terms_eV": {"r²SCAN": {"solution_energy": 0.07, "activation_energy_of_permeation": 0.08, "activation_energy_of_diffusion": 0.01}}, "log10_of_D_in_m²_per_s": {"25 °C": {"r²SCAN": -43.6, "PBEsol": -41.6, "RPBE": -41.8, "spread": 2.0}, "100 °C": {"r²SCAN": -36.2, "PBEsol": -34.6, "RPBE": -34.8, "spread": 1.6}, "400 °C": {"r²SCAN": -23.1, "PBEsol": -22.2, "RPBE": -22.3, "spread": 0.9}}, "log10_of_the_ideal_gas's_pressure_in_bar_that_half_fills_the_lowest_site": {"25 °C": {"r²SCAN": 21.3, "PBEsol": 20.7, "RPBE": 23.8, "spread": 3.1}, "100 °C": {"r²SCAN": 18.2, "PBEsol": 17.7, "RPBE": 20.2, "spread": 2.5}, "400 °C": {"r²SCAN": 12.6, "PBEsol": 12.3, "RPBE": 13.7, "spread": 1.4}}}, "methods_agree_on_the_sign_of": {"solution_energy": true, "activation_energy_of_permeation": true}, "methods'_spread_as_a_%_of_the_activation_energy_of_diffusion": 5, "by_cell": {"cell 1": {"search": "On the potential, 220 starts, 100 shakes of the lower sites and 111 rough paths gave sites at 45 places over 1 Å apart, and 20 saddles. No saddles were found to join 3 of the paths that were refined, which count by their highest points. In its further search for the lowest site, 1650 starts had the guest in a host atom's place, and that atom in a hole beside it.", "solution_energy_eV": {"r²SCAN": 1.16, "PBEsol": 1.12, "RPBE": 1.32}, "activation_energy_of_permeation_eV": {"r²SCAN": 3.31, "PBEsol": 3.1, "RPBE": 3.36}, "activation_energy_of_diffusion_eV": {"r²SCAN": 2.15, "PBEsol": 1.98, "RPBE": 2.04}, "r²SCAN": {"lowest_site": {"neighbours_Å": "Ti 2.08, N 2.34, N 2.36, Ti 2.40, Ti 2.53", "charge_e": -0.08, "cell's_moment_μB": {"with_the_guest": 0.0, "glass_alone": 0.0}, "wavenumbers_per_cm": "288, 444, 498", "partial_volume_Å³": 2.5, "estimated_change_at_a_relaxed_volume_eV": -0.01, "host's_largest_move_Å": "Ti 0.11", "without_the_guest": "the glass relaxes back", "atoms_near": "Ti 1.02 1.34 1.22; N -0.62 -2.22 -0.42; N -2.34 -0.15 0.30; Ti -1.68 1.56 -0.72; N 1.11 -0.28 -2.15; N 1.97 -0.57 1.44; Ti 2.39 -0.66 -0.51; N -0.95 2.39 1.12; N 2.46 1.34 -0.37; Ti -1.84 0.83 2.06; Ti -1.84 -1.93 1.26; Ti 1.20 1.81 -2.08; Ti 0.89 -2.77 0.84; Ti -2.11 -1.56 -1.66; Ti 0.69 -2.28 -2.03; N -0.16 0.48 3.09; N -2.11 0.50 -2.43"}, "highest_saddle": {"neighbours_Å": "Ti 1.86, Ti 1.91, Ti 2.22, Ti 2.27", "charge_e": -0.14, "cell's_moment_μB": {"with_the_guest": 0.0, "glass_alone": 0.0}, "wavenumbers_per_cm": "166, 382, 794", "partial_volume_Å³": 5.5, "estimated_change_at_a_relaxed_volume_eV": -0.03, "host's_largest_move_Å": "Ti 0.27", "without_the_guest": "the glass relaxes back", "atoms_near": "Ti 0.40 -0.99 -1.52; Ti -1.17 0.20 1.49; Ti 1.59 0.22 1.53; Ti 0.63 2.12 -0.52; N -1.31 1.91 0.26; N 2.14 -1.16 -0.46; N 0.12 -1.36 2.11; N 1.02 0.93 -2.21; N -1.43 -0.55 -2.27; Ti -2.52 0.85 -1.28; Ti -2.09 -2.07 -0.27; N -2.90 -0.26 0.53; N -0.25 -2.94 -0.37; N 1.44 2.23 1.49; Ti 1.41 -2.59 0.92"}, "total_energies_over_the_lowest_site's_on_the_searches'_settings_eV": {"an_even_sample_of_the_places": [["3 Ti", 0.36], ["1 Ti", 0.45], ["2 Ti", 0.85], ["3 Ti", 1.2], ["1 N, 2 Ti", 1.17], ["1 N, 2 Ti", 1.63], ["3 Ti", 1.84], ["1 N, 3 Ti", 2.65], ["3 N, 3 Ti", 3.37], ["1 N, 3 Ti", 4.09]], "one_period_of_the_chain": [{"from": "1 N, 3 Ti", "site_eV": 1.3, "jump_Å": 3.6, "through": "4 Ti", "converged_saddle_eV": 2.13}, {"from": "3 Ti", "site_eV": 0.36, "jump_Å": 1.3, "through": "1 N, 4 Ti", "top_eV": 1.14}, {"from": "3 N, 4 Ti", "site_eV": 1.24, "jump_Å": 2.7, "through": "3 N, 2 Ti", "top_eV": 1.92}, {"from": "4 N, 5 Ti", "site_eV": 1.42, "jump_Å": 2.4, "through": "1 N, 2 Ti", "top_eV": 2.06}, {"from": "4 Ti", "site_eV": 1.2, "jump_Å": 2.6, "through": "2 N, 3 Ti", "top_eV": 1.97}, {"from": "2 N, 3 Ti", "site_eV": 0.79, "jump_Å": 1.7, "through": "1 N, 3 Ti", "top_eV": 1.07}, {"from": "3 Ti", "site_eV": 1.2, "jump_Å": 1.3, "through": "1 N, 3 Ti", "top_eV": 1.24}, {"from": "2 Ti", "site_eV": 0.85, "jump_Å": 1.1, "through": "4 N, 5 Ti", "top_eV": 1.05}, {"from": "2 N, 3 Ti", "site_eV": 1.08, "jump_Å": 0.2, "through": "2 N, 3 Ti", "top_eV": 1.8}, {"from": "2 N, 2 Ti", "site_eV": 1.67, "jump_Å": 1.8, "through": "3 N, 3 Ti", "top_eV": 1.82}, {"from": "1 Ti", "site_eV": 1.47, "jump_Å": 1.0, "through": "1 N, 3 Ti", "top_eV": 1.49}, {"from": "1 N, 3 Ti", "site_eV": 1.51, "jump_Å": 0.7, "through": "1 N, 3 Ti", "top_eV": 1.72}]}}}, "cell 2": {"search": "On the potential, 220 starts, 100 shakes of the lower sites and 159 rough paths gave sites at 53 places over 1 Å apart, and 18 saddles. No saddles were found to join 3 of the paths that were refined, which count by their highest points. In its further search for the lowest site, 1608 starts had the guest in a host atom's place, and that atom in a hole beside it.", "solution_energy_eV": {"r²SCAN": 0.62, "PBEsol": 0.58, "RPBE": 0.75}, "activation_energy_of_permeation_eV": {"r²SCAN": 2.79, "PBEsol": 2.67, "RPBE": 2.81}, "activation_energy_of_diffusion_eV": {"r²SCAN": 2.17, "PBEsol": 2.09, "RPBE": 2.06}, "r²SCAN": {"lowest_site": {"neighbours_Å": "N 2.33, N 2.43, Ti 2.43, N 2.47, Ti 2.87, Ti 2.88, Ti 2.89, Ti 3.05", "charge_e": -0.06, "cell's_moment_μB": {"with_the_guest": 0.0, "glass_alone": 0.0}, "wavenumbers_per_cm": "117, 369, 490", "partial_volume_Å³": 2.2, "estimated_change_at_a_relaxed_volume_eV": -0.01, "host's_largest_move_Å": "N 0.06", "without_the_guest": "the glass relaxes back", "atoms_near": "N 2.00 -0.19 -1.18; N -1.74 -1.63 -0.44; Ti -0.81 -1.96 1.19; N 0.71 2.13 1.03; N -2.05 1.67 0.59; N -1.55 -0.46 2.18; Ti -2.79 -0.11 0.62; Ti -0.86 1.57 2.26; Ti -1.69 1.96 -1.29; N 1.12 -2.30 1.54; Ti 1.26 2.68 -0.72; N 0.01 2.15 -2.20; Ti 2.44 -1.97 -0.17; Ti 3.07 0.71 0.22; N -0.57 -1.27 -2.90; Ti -2.39 -0.75 -2.12; Ti 1.36 -1.76 -2.55"}, "highest_saddle": {"neighbours_Å": "N 1.96, N 2.01, N 2.13, Ti 2.14, Ti 2.16, Ti 2.17", "charge_e": -0.09, "cell's_moment_μB": {"with_the_guest": 0.0, "glass_alone": 0.0}, "wavenumbers_per_cm": "415i, 619, 873", "partial_volume_Å³": 7.4, "estimated_change_at_a_relaxed_volume_eV": -0.04, "host's_largest_move_Å": "N 0.47", "without_the_guest": "the glass relaxes back", "atoms_near": "N -1.05 1.63 -0.30; N -0.50 -1.79 0.76; N 2.02 0.15 -0.67; Ti -0.15 -0.27 2.12; Ti 0.97 1.88 -0.43; Ti 1.25 -1.67 -0.61; N 1.45 0.87 2.25; Ti -1.53 -2.25 -0.88; Ti -2.63 1.24 0.84; Ti -2.02 1.25 -1.95; N -1.42 1.16 2.54; N -2.28 -0.77 -2.04; N -0.08 -2.34 -2.20; Ti 3.12 0.02 1.03; N 2.44 -1.98 0.98"}, "total_energies_over_the_lowest_site's_on_the_searches'_settings_eV": {"an_even_sample_of_the_places": [["4 N, 4 Ti", 0.87], ["3 N, 2 Ti", 1.08], ["2 N, 4 Ti", 1.42], ["2 N, 2 Ti", 1.4], ["1 N, 2 Ti", 1.65], ["2 N, 3 Ti", 1.84], ["1 Ti", 1.67], ["1 N, 3 Ti", 2.04], ["2 Ti", 2.34], ["4 Ti", 3.04]], "one_period_of_the_chain": [{"from": "1 N, 2 Ti", "site_eV": 1.99, "jump_Å": 2.6, "through": "3 N, 3 Ti", "converged_saddle_eV": 2.2}, {"from": "2 N, 5 Ti", "site_eV": 0.95, "jump_Å": 1.9, "saddle": "none on the potential"}, {"from": "4 Ti", "site_eV": 1.63, "jump_Å": 1.8, "through": "2 N, 3 Ti", "top_eV": 1.77}, {"from": "1 N, 2 Ti", "site_eV": 1.2, "jump_Å": 2.3, "through": "2 N, 3 Ti", "top_eV": 2.19}, {"from": "3 N, 3 Ti", "site_eV": 1.48, "jump_Å": 2.2, "through": "1 N, 1 Ti", "top_eV": 1.84}, {"from": "3 Ti", "site_eV": 1.81, "jump_Å": 2.3, "through": "2 Ti", "rough_path's_top_eV": 1.86}, {"from": "5 N, 4 Ti", "site_eV": 0.46, "jump_Å": 2.8, "through": "2 N, 2 Ti", "converged_saddle_eV": 2.12}, {"from": "1 N, 4 Ti", "site_eV": 2.37, "jump_Å": 1.7, "through": "2 N, 2 Ti", "converged_saddle_eV": 2.12}]}}}}, "run_times": ["r²SCAN relaxation of the glass alone, in VASP, 2 runs (120 atoms): 618 to 642 s each on 16 vCPUs (AMD EPYC, Intel Xeon).", "a map of the guest's sites and hops on the learned potential PET-MAD-S 1.6, 2 runs (121 atoms): 1,742 to 3,968 s each on 32 vCPUs (AMD EPYC, Intel Xeon).", "r²SCAN single points, relaxations and vibrations at the guest's sites, in VASP, 4 runs (121 atoms): 1,004 to 2,978 s each on 32 vCPUs (AMD EPYC).", "final r²SCAN single point without spin, in VASP, 6 runs (120 to 121 atoms): 832 to 1,315 s each on 32 vCPUs (AMD EPYC, Intel Xeon).", "final r²SCAN single point with spin, in VASP, 2 runs (120 atoms): 1,602 to 3,485 s each on 32 vCPUs (AMD EPYC, Intel Xeon).", "r²SCAN single points with and without spin, in VASP, 4 runs (121 atoms): 499 to 1,180 s each on 16 vCPUs (AMD EPYC, Intel Xeon).", "final PBEsol single point without spin, in VASP, 6 runs (120 to 121 atoms): 344 to 601 s each on 32 vCPUs (AMD EPYC, Intel Xeon).", "final RPBE single point without spin, in VASP, 6 runs (120 to 121 atoms): 421 to 507 s each on 32 vCPUs (AMD EPYC, Intel Xeon).", "r²SCAN relaxation of the glass with its guest taken out, in VASP, 4 runs (120 atoms): 614 to 1,109 s each on 16 vCPUs (AMD EPYC, Intel Xeon).", "r²SCAN single points, saddles and vibrations along the guest's chains of hops, in VASP, 2 runs (121 atoms): 4,833 to 19,543 s each on 32 vCPUs (AMD EPYC, Intel Xeon).", "the guest in the host's atoms' places, on the learned potential PET-MAD-S 1.6, 2 runs (121 atoms): 3,467 to 3,546 s each on 32 vCPUs (AMD EPYC).", "r²SCAN single points of the guest's gas or crystal, in VASP (1 atoms): 38 s on 16 vCPUs (Intel Xeon).", "PBEsol single points of the guest's gas or crystal, in VASP (1 atoms): 30 s on 16 vCPUs (AMD EPYC).", "RPBE single points of the guest's gas or crystal, in VASP (1 atoms): 28 s on 16 vCPUs (AMD EPYC)."]}